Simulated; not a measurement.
{"formula": "BiMnSnO6", "space_group": "Pc", "property": "band gap", "method": {"name": "HSE06, without phonons or spin–orbit coupling", "program": "dft", "known_error": "In our tests on 44 magnetic insulators of 3d metals, HSE06 missed the measured gap, mostly an edge of absorption, by 0.7 eV on average, and was usually too wide."}, "notes": ["Those differ slightly, which adds to the error of any difference between the runs, and can by itself fail a check.", "Spin–orbit coupling, which is left out, may narrow or close this gap.", "In our tests on 266 insulators with bismuth, it took 0.45 eV off the gap in the median, and up to 1.7.", "HSE06 can hold up moments and open a false gap in a compound that is really a metal, as many with one d electron or a mixed valence are.", "HSE06 with spin–orbit coupling isn't set up here for magnets.", "Coordinates of k are in the reciprocal axes of the conventional cell.", "The remaining notes are on the crystal's structure and ground state.", "The ground state's two gaps alone don't show whether spin–orbit coupling has inverted the bands.", "r²SCAN+U can choose the wrong magnetic order, or give one to a crystal that really has none.", "With a U, an order of the d orbitals can distort a crystal far more than it really does."], "caution": "The crystal's structure or ground state is in some doubt; see the notes after the results.", "structure": {"cell": {"a": 4.759, "b": 4.764, "c": 10.564, "beta": 114.62}, "sites": [["Bi", "2a", 0, 0.2383, 0], ["Mn", "2a", 0.336, 0.2501, 0.3337], ["Sn", "2a", 0.6682, 0.2619, 0.6677], ["O", "2a", 0.0339, 0.4507, 0.8321], ["O", "2a", 0.3135, 0.078, 0.4947], ["O", "2a", 0.3673, 0.429, 0.1763], ["O", "2a", 0.6312, 0.0491, 0.8299], ["O", "2a", 0.6916, 0.4539, 0.5009], ["O", "2a", 0.9758, 0.0401, 0.1694]], "relaxed_in": "r²SCAN+U (U = 1.7 eV on Mn)", "starting_structure": "a calculated one from the Alexandria database"}, "values": {"band_gap_eV": 0.99, "gap_type": "indirect", "valence_top_at": "zone-boundary point k = (0, 0.5, 0)", "conduction_bottom_at": "Γ", "least_direct_gap_eV": 1.52, "least_direct_gap_at": "Γ", "band_gap_with_spin_orbit_eV": null, "sizes_of_the_largest_moments_within_atomic_spheres_μB": {"Mn": 3.35}}, "ground_state": {"method": "r²SCAN+U", "program": "dft", "energy_above_hull_meV_per_atom": 108, "band_gap_eV": 0.0, "band_gap_with_spin_orbit_eV": 0.07, "magnetic_order": "antiferromagnetic", "kind_of_order_is_decided_in_this_method": false}, "notes_on_the_results": {"notes": ["The structure was relaxed as a metal's, since r²SCAN+U leaves it no gap.", "The remaining notes are on the crystal's structure and ground state.", "The crystal's relaxation began in space group P4_2nm with 18 atoms in the primitive cell, and didn't keep that symmetry.", "The crystal comes out as a metal with its U, which suits insulators: a U favours moments, and an order of charges or orbitals that would open a gap can be missed."]}, "run_times": {"this_property": ["HSE06 single point (18 atoms, 64 k-points, spin-polarised): 88 s on 16 vCPUs (AMD EPYC).", "PBEsol+U single point, 2 runs (18 atoms, 12 k-points, spin-polarised): 13 s each on 4 vCPUs (AMD EPYC).", "PBEsol+U search for the lowest filling of the orbitals (18 atoms, 12 k-points, spin-polarised, light settings): 13 s on 4 vCPUs (AMD EPYC).", "HSE06 single point (18 atoms, 64 k-points, spin-polarised): 9.3 min on 16 vCPUs (AMD EPYC).", "HSE06 single point with band energies (18 atoms, 64 k-points, bands at 5 k-points, spin-polarised): 2.8 min on 16 vCPUs (AMD EPYC).", "Together these used 3.7 vCPU-hours."]}}